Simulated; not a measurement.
{"formula": "Cs3MnBr7", "space_group": "P4/mbm", "property": "relaxed structure and formation energy", "method": {"name": "r²SCAN+U+rVV10 (U = 1.7 eV on Mn)", "program": "dft", "known_error": "On oxides and halides with a U in our tests, it missed measured formation enthalpies by 0.03 eV per atom and volumes by 2% on average. Its competing phases and elements may have used any of our builds. Put on one zero, their energies agreed within 0.13 meV per atom in nine of ten, but about one magnetic run in fifty ended in another state."}, "notes": ["A learned potential took the relaxation's first steps, and DFT finished it. No distortion of lower symmetry was looked for, except any that an order of spins or orbitals brings, so the crystal may be unstable against one.", "The hull is built from a list of measured and predicted phases of these elements, in the same method. Most of those were relaxed by a learned potential and then loosely by DFT, which in a few left the potential's cell as it was.", "The energies of the metals with a U, and of O₂, F₂ and Cl₂, each have a shift that is fitted to measured formation enthalpies.", "A label such as Cs1 counts that element's sites, in the structure's order.", "The formation energy is relative to bcc Cs, Mn's fitted energy and solid Br₂.", "Our list of phases has no other structure of this formula, so none was compared.", "In our tests on five chlorides and bromides, the gap in r²SCAN with a U was up to 1.5 eV too narrow.", "r²SCAN+U+rVV10 can choose the wrong magnetic order, or give one to a crystal that really has none."], "caution": "Some of these results are doubtful; see the notes after them.", "structure": {"cell": {"a": 10.298, "c": 7.451}, "sites": [["Cs", "2a", 0, 0, 0], ["Cs", "4h", 0.1763, 0.6763, 0.5], ["Mn", "2d", 0, 0.5, 0], ["Br", "2b", 0, 0, 0.5], ["Br", "4g", 0.1698, 0.6698, 0], ["Br", "8k", 0.3806, 0.8806, 0.2358]], "relaxed_in": "r²SCAN+U+rVV10 (U = 1.7 eV on Mn)", "before_relaxation": {"source": "a calculated one from the Alexandria database", "space_group": "P4/mbm", "cell": {"a": 10.628, "c": 7.622}, "sites": [["Cs", "2a", 0, 0, 0], ["Cs", "4h", 0.1769, 0.6769, 0.5], ["Mn", "2d", 0, 0.5, 0], ["Br", "2b", 0, 0, 0.5], ["Br", "4g", 0.1644, 0.6644, 0], ["Br", "8k", 0.3844, 0.8844, 0.229]]}}, "values": {"formation_energy_eV_per_atom": -1.455, "energy_above_hull_meV_per_atom": 67, "band_gap_eV": 0.47, "gap_is_direct": false, "least_direct_gap_eV": 0.53, "density_g_per_cm3": 4.26, "volume_Å3_per_atom": 35.91, "magnetic_order": "ferromagnetic", "kind_of_order_is_decided_in_this_method": true, "net_moment_μB_per_formula_unit": 3.0, "dimensions_of_bonding": 3, "is_polar": false, "nearest_neighbours_Å": {"Mn–Br": 2.47, "Cs–Br": 3.57}, "neighbours": {"Cs1": "6 Br (2 at 3.73 and 4 at 3.82 Å) [CsBr₆ octahedron; 8 more Br at 4.47 Å]", "Cs2": "10 Br at 3.57 to 3.80 Å", "Mn": "6 Br at 2.47 Å [MnBr₆ octahedron]", "Br1": "6 Cs (2 at 3.73 and 4 at 3.80 Å)", "Br2": "1 Mn at 2.47 Å and 4 Cs (2 at 3.73 and 2 at 3.82 Å)", "Br3": "1 Mn at 2.47 Å and 3 Cs (1 at 3.57 and 2 at 3.67 Å)"}, "lowest_mixture_of_other_formulas": [{"formula": "CsMnBr3", "space_group": "P6_3/mmc", "share_of_atoms": 0.455, "formation_energy_eV_per_atom": -1.643, "structure_is_from": "the Materials Project"}, {"formula": "CsBr3", "space_group": "Pnma", "share_of_atoms": 0.364, "formation_energy_eV_per_atom": -1.102, "structure_is_from": "the Materials Project"}, {"formula": "CsBr", "space_group": "Pm-3m", "share_of_atoms": 0.182, "formation_energy_eV_per_atom": -2.06, "structure_is_from": "the Materials Project"}], "energy_above_that_mixture_meV_per_atom": 67}, "notes_on_the_results": {"notes": ["The relaxed crystal is itself among the listed phases, one from Alexandria.", "Occupations of the d shells' natural orbitals, out of 1 for each spin, with U = 1.7 eV on Mn: Mn, majority 1.00 × 3, 0.76, 0.73 and minority 0.29, 0.27, 0.07 × 3.", "The electrons with a U may settle in several states, and this is the lowest that a search found in this cell.", "The band gap is indirect, from M to A. Both edges of the gap belong to the majority spin. The least direct gap within one spin lies at A."]}, "run_times": {"relaxation_and_ground_state": ["The learned potential PET-OMat, first guess at the structure, which DFT may not use (22 atoms): 8 s on 4 vCPUs (AMD EPYC).", "r²SCAN+U+rVV10 single point, 11 runs (spin-polarised): from 8 s (22 atoms, 3×3×3 k-mesh) to 59 s (88 atoms, 6 k-points, light settings) on 16 vCPUs, summing to 3.4 min.", "r²SCAN+U+rVV10 single point, 6 runs (22 atoms, 8 k-points, spin-polarised, light settings): 16 to 37 s each on 4 vCPUs, summing to 2.7 min.", "r²SCAN+U+rVV10 relaxation, 4 runs (spin-polarised): from 22 s (22 atoms, 54 k-points, 2 steps) to 41 s (22 atoms, 72 k-points, 2 steps) on 16 vCPUs, summing to 1.9 min.", "r²SCAN+U+rVV10 search for the lowest filling of the orbitals (22 atoms, 4 k-points, spin-polarised, light settings): 39 s on 4 vCPUs (AMD EPYC).", "r²SCAN+U+rVV10 single point with band energies, 2 runs (22 atoms, 72 k-points, spin-polarised): 27 s (bands at 18 k-points) and 37 s (bands at 40 k-points) on 16 vCPUs (AMD EPYC).", "Together these used 1.9 vCPU-hours."]}}